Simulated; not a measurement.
{"formula": "MgNH", "space_group": "P6/m", "property": "point defect", "of": {"defect": "O on N's site", "site": ["N", "6j", 0.1376, 0.632, 0]}, "method": {"name": "r²SCAN supercell at one k-point, searched from several starting structures in PBEsol, relaxed in VASP, given its energies by single points in our DFT code, corrected for its size, and set against HSE06's band edges", "program": "VASP 6.6.1 for the supercells' structures, with our DFT code for their energies, our DFT code for the band edges and the permittivity, and pydefect 0.10.1 for the correction", "known_error": "Twenty donors' levels were 0.15 eV from measured ones on average, but the seven deeper than 0.1 eV were 0.4 off and the worst 1.4; formation energies were 0.5 eV off for Schottky and Frenkel pairs, nearly all in halides, and a like calculation of neutral oxygen vacancies was 0.8 eV off. All those tests but the oxygen vacancies' had VASP's energies for the supercells, and not our DFT code's. The cells weren't relaxed again in our DFT code, which would usually change the energies only slightly."}, "notes": ["The remaining notes are on the crystal's structure and ground state.", "A real form can lie above another if it is made at high pressure or temperature. DFT can also misrank two forms, as r²SCAN puts rutile above anatase, and hcp Co above bcc.", "The gap in r²SCAN is typically 20 to 30% too narrow, by our tests."], "caution": "Some of these results are doubtful; see the notes after them.", "structure": {"cell": {"a": 11.551, "c": 3.683}, "sites": [["Mg", "6j", 0.0709, 0.4269, 0], ["Mg", "6k", 0.1342, 0.7181, 0.5], ["N", "6j", 0.1376, 0.632, 0], ["N", "6k", 0.0756, 0.3459, 0.5], ["H", "6j", 0.2377, 0.6649, 0], ["H", "6k", 0.0571, 0.2493, 0.5]], "relaxed_in": "r²SCAN", "starting_structure": "a measured one from the Crystallography Open Database"}, "values": {"host_band_gap_eV": 3.51, "stable_charges": [1, -1], "transition_levels": [{"charges": "+1/-1", "above_valence_band_eV": 2.85, "below_conduction_band_eV": 0.65}], "formation_energy_with_fermi_level_at_valence_band_top_eV": {"+1": null, "-1": 4.55}, "formation_energy_with_fermi_level_in_mid_gap_eV": 0.6, "growth_for_these_energies": {"chemical_potentials_from_elements_at_0_K_eV": {"O": -5.1, "N": -1.03}, "in_equilibrium_with": ["N₂ gas at 1000 K and 1 bar", "solid Mg₃N₂ from the Materials Project", "solid MgO from the Materials Project"]}}, "ground_state": {"method": "r²SCAN", "program": "our DFT code", "energy_above_hull_meV_per_atom": 6, "magnetic_order": "none"}, "notes_on_the_results": {"notes": ["Charges from +1 to −1 were calculated, in a supercell of 108 atoms whose images lie 11.0 Å apart. There, at one mean-value k-point, away from Γ, VASP relaxed 13 defect structures with PBEsol, and then, with r²SCAN, the best at each charge that the defect held. A relaxation stops, often at its first step in the second functional, once it is predicted to gain under 4 meV more in the first or 8 meV in the second, and that gain is counted. One that runs out of steps may have up to 50 meV left. The size correction (after Kumagai and Oba) uses a static permittivity of 5.3 to 7.4 by axis. Of two sites it is on the one that is lowest at a charge of +1, by 0.25 eV in PBEsol. Its other charges were started only there, and on another site its levels may differ.", "Aligned by the mean electrostatic potential, HSE06's valence-band top lies 0.62 eV below r²SCAN's, and its conduction-band bottom 0.13 eV above r²SCAN's, whose gap is 2.76 eV with the supercell's settings. Unless it is said below, a deep level stays put while those edges move, so its depth changes by that edge's shift.", "The formation energies and levels are from single points in our DFT code with r²SCAN, at the same k-point, on the structures that VASP relaxed: the perfect cell's and the defect's at charges of +1, 0 and −1. The elements' energies are our DFT code's too, as the chemical potentials are. The structures, the spins and the orbitals that decide which states count are VASP's. So are r²SCAN's own gap and band edges above.", "The level (+1/−1) takes more than one electron at once (negative U), and there the charge 0 lies 0.53 eV higher by a hydrogen-like estimate.", "At a charge of +1, it has 4 Mg at 1.99 to 2.08 Å, where N had 1 H at 1.02 Å and 4 Mg at 2.09 to 2.15 Å (of which 1 H is now 4.36 Å away), and one H atom has moved 3.9 Å away from the defect's site. At a charge of −1, it has 4 Mg at 1.96 to 2.02 Å, where N had 1 H at 1.02 Å and 4 Mg at 2.09 to 2.15 Å (of which 1 H is now 2.80 Å away), and one H atom has moved 2.0 Å away from the defect's site.", "By these energies the crystal can't form from H₂ and N₂ at 1000 K and 1 bar (−0.71 eV for H and −1.03 eV for N), so the growth that needs the least of those gases is taken, whether or not it is the best.", "With the Fermi level near enough to the valence-band top its energy is below zero, so it would form until it had pushed the Fermi level back. The supercell's shape and volume were held, and the strain around this O reaches its images, so the formation energies may be too high or too low.", "Only the nearest neighbours are listed, so longer bonds may be left out. HSE06 often makes so wide a gap too narrow, by a few tenths of an eV or, in the widest, by over 2 eV, so levels may lie further from one edge or both than is given, and one just inside the true gap may be missed. The edges' error also passes into the formation energies of charged states, and of those with a shallow or localised carrier.", "At one or more charges, the potentials at the distant atoms, on which the correction for the supercell's size is aligned, disagree among themselves. So that correction is unusually uncertain there, and the values that it's likeliest to spoil aren't given.", "The remaining notes are on the crystal's structure and ground state.", "The crystal lies 6 meV per atom above another structure of this formula, one from our own calculations in space group Pnma."]}, "run_times": {"this_property": ["Our DFT code, r²SCAN single point (36 atoms, 24 k-points): 11 s on 4 vCPUs (Intel Xeon).", "Our DFT code, HSE06 single point with band energies (36 atoms, 24 k-points, bands at 4 k-points): 2.4 min on 16 vCPUs (Intel Xeon).", "Our DFT code, r²SCAN single point with band energies (36 atoms, 72 k-points, bands at 4 k-points): 7 s on 16 vCPUs (AMD EPYC).", "Our DFT code, r²SCAN DFPT Γ-point phonons, permittivity and Born charges with their ground state (36 atoms, 72 k-points, further k-points of its own for the field's response): 1.7 min on 16 vCPUs (AMD EPYC).", "pydefect, finite-size charge corrections, 14 runs: 2 to 4 s each on 4 vCPUs (AMD EPYC), summing to 35 s.", "Our DFT code, r²SCAN single point, 4 runs (108 atoms, 1 k-point): from 22 s to 57 s (spin-polarised) on 4 vCPUs (Intel Xeon), summing to 2.3 min.", "Its runs, timed or not, include those on the perfect crystal, and any on an element, but not those behind its hull of competing phases."]}}